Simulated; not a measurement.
{"formula": "Sr2Rh2Si", "space_group": "C2/c", "property": "relaxed structure and formation energy", "method": {"name": "r²SCAN", "program": "dft", "known_error": "On alloys and other crystals with few anions or none in our tests, it missed measured formation enthalpies by 0.05 eV per atom and volumes by 1.5% on average. Its competing phases and elements may have used one too. Put on one zero, their energies agreed within 0.13 meV per atom in nine of ten, but about one magnetic run in fifty ended in another state."}, "notes": ["A learned potential took the relaxation's first steps, and DFT finished it. No distortion of lower symmetry was looked for, except any that an order of spins or orbitals brings, so the crystal may be unstable against one.", "The hull is built from a list of measured and predicted phases of these elements, in the same method. Most of those were relaxed by a learned potential and then loosely by DFT, which in a few left the potential's cell as it was.", "In our tests the cohesive energies of 22 transition metals missed by 0.4 eV per atom on average, and a compound carries its elements' errors in proportion.", "The states at the Fermi level are averaged over about 0.1 eV.", "The formation energy is relative to fcc Sr (ferromagnetic in r²SCAN, unlike the real metal; the moments lower it by about 8 meV per atom), fcc Rh and diamond Si.", "Our list of phases has no other structure of this formula, so none was compared."], "values": {"formation_energy_eV_per_atom": -0.636, "energy_above_hull_meV_per_atom": 11, "cohesive_energy_eV_per_atom": 4.46, "band_gap_eV": 0.0, "states_at_fermi_level_per_eV_per_atom": 0.53, "unenhanced_sommerfeld_coefficient_mJ_per_K2_per_mol_of_atoms": 1.25, "density_g_per_cm3": 6.0, "volume_Å3_per_atom": 22.64, "magnetic_order": "none", "dimensions_of_bonding": 3, "is_polar": false, "nearest_neighbours_Å": {"Rh–Si": 2.37, "Sr–Rh": 3.14}, "neighbours": {"Sr": "6 Rh at 3.14 to 3.22 Å, 4 Si at 3.27 to 3.80 Å and 7 Sr at 3.61 to 3.98 Å", "Rh": "2 Si at 2.37 and 2.38 Å (106° apart), 2 Rh at 2.88 and 3.15 Å and 6 Sr at 3.14 to 3.22 Å", "Si": "4 Rh (2 at 2.37 and 2 at 2.38 Å), 8 Sr at 3.27 to 3.80 Å and 2 Si at 3.79 Å"}, "lowest_mixture_of_other_formulas": [{"formula": "SrRh3Si2", "space_group": "Imma", "share_of_atoms": 0.6, "formation_energy_eV_per_atom": -0.954, "structure_is_from": "our own calculations"}, {"formula": "Sr5Rh2", "space_group": "C2/c", "share_of_atoms": 0.233, "formation_energy_eV_per_atom": -0.195, "structure_is_from": "Alexandria"}, {"formula": "Sr4Rh", "space_group": "Cmce", "share_of_atoms": 0.167, "formation_energy_eV_per_atom": -0.169, "structure_is_from": "OQMD"}], "energy_above_that_mixture_meV_per_atom": 11}, "structure": {"cell": {"a": 10.434, "b": 5.988, "c": 7.383, "beta": 100.96}, "sites": [["Sr", "8f", 0.1487, 0.1233, 0.1441], ["Rh", "8f", 0.1198, 0.3775, 0.51], ["Si", "4e", 0, 0.5712, 0.25]], "relaxed_in": "r²SCAN", "before_relaxation": {"source": "a calculated one from the Alexandria database", "space_group": "C2/c", "cell": {"a": 10.481, "b": 6.039, "c": 7.419, "beta": 101.09}, "sites": [["Sr", "8f", 0.1486, 0.1236, 0.1441], ["Rh", "8f", 0.1208, 0.3764, 0.5102], ["Si", "4e", 0, 0.5712, 0.25]]}}, "notes_on_the_results": {"notes": ["The relaxed crystal is itself among the listed phases, one from Alexandria.", "No lower state came from starting with parallel or opposed spins."]}, "run_times": {"relaxation_and_ground_state": ["The learned potential PET-MAD, first guess at the structure, which DFT may not use (10 atoms): 17 s on 4 vCPUs (AMD EPYC).", "r²SCAN single point, 2 runs (10 atoms): 12 s (144 k-points, light settings) and 17 s (48 k-points, spin-polarised) on 4 vCPUs (AMD EPYC).", "r²SCAN single point, 9 runs: from 9 s (10 atoms, 144 k-points, spin-polarised, light settings) to 15 s (20 atoms, 72 k-points, spin-polarised, light settings) on 16 vCPUs (AMD EPYC), summing to 2.0 min.", "r²SCAN relaxation (10 atoms, 192 k-points, 6 steps): 18 s on 16 vCPUs (AMD EPYC).", "r²SCAN single point with band energies (10 atoms, 240 k-points, bands at 283 k-points): 21 s on 16 vCPUs (AMD EPYC).", "Together these used 45 vCPU-minutes."]}}